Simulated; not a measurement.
{"formula": "NiPtBi4", "space_group": "P2_1/c", "property": "orbital make-up of the electronic states", "method": {"name": "r²SCAN+rVV10, with Löwdin's projections of the states", "program": "our DFT code", "known_error": "In our tests on 61 crystals, our DFT code and VASP agreed within 0.05 eV on a centre and 1 point on a share nine times in ten, but another choice of orbitals often changes a share by 10 to 60% of itself, and typically moves a centre by 0.1 eV, or by 0.3 for an early metal's d and 0.7 for a metal's p."}, "notes": ["Our DFT code projects the states on free atoms' orbitals, made orthogonal by Löwdin's method, and our own script averages over energy, so counts and shares are approximate.", "A shell's centre is the mean energy of the middle 80% of its filled states, over all its element's atoms, and its marks are the means around their 10% and 90% points. Its count includes its share of the bonds, so a formally empty shell has one too.", "Energies are from the Fermi level, and states are counted down to −12 eV, or −17 for Bi 6s and Bi 6p. A shell may have gaps between its marks, so its centre is a mean and needn't be a level. Weight in a distant band can pull a mark far out, and the centre too.", "Densities of states are of both spins, and are converged to about 5%, except beside narrow peaks and in dips. Those at the Fermi level are averaged over about 0.1 eV, so beside a steep edge they take in its tail.", "The rest of the states lies in shells that aren't named, such as most elements' outer s, or in no orbital, as between the atoms. Most metals' empty p shells aren't projected on, so their neighbours' counts and shares take in part of that weight.", "These states are calculated without spin–orbit coupling, which would split Bi 6p and Pt 5d."], "structure": {"cell": {"a": 6.623, "b": 6.619, "c": 6.617, "beta": 90.59}, "sites": [["Ni", "2a", 0, 0, 0], ["Pt", "2d", 0.5, 0, 0.5], ["Bi", "4e", 0.1251, 0.137, 0.6382], ["Bi", "4e", 0.3591, 0.6265, 0.6252]], "relaxed_in": "r²SCAN+rVV10", "starting_structure": "a calculated one from the Alexandria database"}, "values": {"filled_shells": {"Ni 3d": {"electrons_per_atom": 8.9, "centre_eV": -1.92, "lower_mark_eV": -2.9, "upper_mark_eV": -1.1}, "Pt 5d": {"electrons_per_atom": 9.0, "centre_eV": -3.45, "lower_mark_eV": -4.8, "upper_mark_eV": -2.0}, "Bi 6s": {"electrons_per_atom": 1.8, "centre_eV": -10.94, "lower_mark_eV": -12.6, "upper_mark_eV": -6.2}, "Bi 6p": {"electrons_per_atom": 3.2, "centre_eV": -2.98, "lower_mark_eV": -6.5, "upper_mark_eV": -0.6}}, "states_at_the_fermi_level_per_eV_per_atom": 0.33, "mean_states_per_eV_per_atom_in_ranges_from_the_fermi_level": {"−1.5 to 0 eV": 0.72, "−0.3 to 0 eV": 0.38, "0 to 0.3 eV": 0.28, "0 to 1.5 eV": 0.4}, "shares_at_the_fermi_level_percent": {"Bi 6p": 66, "Ni 3d": 15, "Pt 5d": 7, "Bi 6s": 6, "the rest": 7}, "states_at_the_fermi_level_per_eV_per_atom_of_its_element": {"Ni 3d": 0.29, "Pt 5d": 0.13, "Bi 6s": 0.029, "Bi 6p": 0.33}}, "ground_state": {"method": "r²SCAN+rVV10", "program": "our DFT code", "energy_above_hull_meV_per_atom": 27, "magnetic_order": "none"}, "notes_on_the_results": {"notes": ["Within 1.5 eV of the Fermi level the density of states, per eV and atom and averaged over about 0.1 eV, is highest (1.24) at the lower end of that range. Within 1.5 eV of the Fermi level it is lowest (0.26) at +0.10 eV."]}, "run_times": {"this_property": ["Our DFT code, r²SCAN+rVV10 single point with density of states (12 atoms, 6×6×6 k-mesh, 10×10×10 k-mesh for the density of states): 52 s on 16 vCPUs (AMD EPYC)."]}}